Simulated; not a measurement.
{"formula": "La3PO3", "space_group": "C2/m", "property": "relaxed structure and formation energy", "method": {"name": "r²SCAN", "program": "dft", "known_error": "On oxides and halides in our tests, it missed measured formation enthalpies by 0.07 eV per atom and volumes by 1% on average. Its competing phases and elements may have used any of our builds. Put on one zero, their energies agreed within 0.13 meV per atom in nine of ten, but about one magnetic run in fifty ended in another state."}, "notes": ["A learned potential took the relaxation's first steps, and DFT finished it. No distortion of lower symmetry was looked for, except any that an order of spins or orbitals brings, so the crystal may be unstable against one.", "The hull is built from a list of measured and predicted phases of these elements, in the same method. Most of those were relaxed by a learned potential and then loosely by DFT, which in a few left the potential's cell as it was.", "A label such as La1 counts that element's sites, in the structure's order.", "The formation energy is relative to double hcp La, black P (measured enthalpies usually start from red P or else from white P, which lies higher) and O₂ molecules.", "Our list of phases has no other structure of this formula, so none was compared.", "The gap in r²SCAN is typically 20 to 30% too narrow, by our tests."], "structure": {"cell": {"a": 13.786, "b": 3.959, "c": 12.097, "beta": 118.63}, "sites": [["La", "4i", 0.1164, 0, 0.4542], ["La", "4i", 0.1286, 0, 0.8807], ["La", "4i", 0.3435, 0, 0.7921], ["P", "4i", 0.3707, 0, 0.3172], ["O", "4i", 0.0634, 0, 0.2097], ["O", "4i", 0.3126, 0, 0.5864], ["O", "4i", 0.3391, 0, 0.9923]], "relaxed_in": "r²SCAN", "before_relaxation": {"source": "a calculated one from the Open Quantum Materials Database", "space_group": "C2/m", "cell": {"a": 13.63, "b": 3.931, "c": 12.092, "beta": 118.49}, "sites": [["La", "4i", 0.1135, 0, 0.4506], ["La", "4i", 0.1253, 0, 0.8837], ["La", "4i", 0.3357, 0, 0.7883], ["P", "4i", 0.3768, 0, 0.3184], ["O", "4i", 0.0674, 0, 0.2079], ["O", "4i", 0.3117, 0, 0.5863], ["O", "4i", 0.3377, 0, 0.9907]]}}, "values": {"formation_energy_eV_per_atom": -3.101, "energy_above_hull_meV_per_atom": 50, "cohesive_energy_eV_per_atom": 6.49, "band_gap_eV": 1.45, "gap_is_direct": false, "least_direct_gap_eV": 1.52, "density_g_per_cm3": 5.68, "volume_Å3_per_atom": 20.7, "magnetic_order": "none", "dimensions_of_bonding": 3, "is_polar": false, "nearest_neighbours_Å": {"La–O": 2.31, "La–P": 3.11}, "neighbours": {"La1": "4 O (2 at 2.36, 1 at 2.39 and 1 at 2.69 Å), 4 P (2 at 3.34 and 2 at 3.57 Å) and 9 La at 3.77 to 3.96 Å", "La2": "4 O (1 at 2.33, 2 at 2.41 and 1 at 2.55 Å) and 2 P at 3.11 Å [LaO₄P₂ octahedron, angles 79 to 110°]", "La3": "4 O (1 at 2.31, 2 at 2.37 and 1 at 2.45 Å) and 2 P at 3.26 Å [LaO₄P₂ octahedron, uneven bonds, angles 75 to 114°]", "P": "8 La at 3.11 to 3.57 Å", "O1": "4 La (1 at 2.33, 2 at 2.37 and 1 at 2.69 Å)", "O2": "4 La (1 at 2.31, 2 at 2.36 and 1 at 2.39 Å)", "O3": "4 La (2 at 2.41, 1 at 2.45 and 1 at 2.55 Å)"}, "shortest_distances_of_other_pairs_Å": {"La–La": 3.6}, "lowest_mixture_of_other_formulas": [{"formula": "La2O3", "space_group": "P-3m1", "share_of_atoms": 0.714, "formation_energy_eV_per_atom": -3.683, "structure_is_from": "the Materials Project"}, {"formula": "LaP", "space_group": "Fm-3m", "share_of_atoms": 0.286, "formation_energy_eV_per_atom": -1.823, "structure_is_from": "the Materials Project"}], "energy_above_that_mixture_meV_per_atom": 50}, "notes_on_the_results": {"notes": ["Through its 4 P and 4 O, La1 shares faces with 5 La, edges with 8 La, and corners with 8 La. Through their 2 P and 4 O, La2 and La3 each share faces with 2 La, edges with 5 La, and corners with 10 La (La–O/P–La 111 to 176°).", "The relaxed crystal is itself among the listed phases, one built by analogy with a form of La₃SbO₃.", "No moments survive from a start with parallel spins.", "The band gap is indirect, from Γ to the zone-boundary point k = (1, 0, 0). The least direct gap lies at the zone-boundary point k = (1, 0, 0). Here k is in the reciprocal axes of the conventional cell."]}, "run_times": {"relaxation_and_ground_state": ["r²SCAN single point, 2 runs (14 atoms): 15 s (36 k-points, spin-polarised) and 22 s (135 k-points) on 4 vCPUs (AMD EPYC).", "r²SCAN relaxation (14 atoms, 36 k-points, 6 steps): 9 s on 16 vCPUs (AMD EPYC).", "r²SCAN single point with band energies (14 atoms, 36 k-points, bands at 99 k-points): 17 s on 16 vCPUs (AMD EPYC).", "r²SCAN single point with band energies (14 atoms, 36 k-points, bands at 29 k-points): 14 s on 4 vCPUs (AMD EPYC).", "Together these used 10 vCPU-minutes."]}}